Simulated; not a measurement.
{"formula": "Ca4Nb2O9", "space_group": "P2_1/c", "property": "Bader charges", "method": {"name": "r²SCAN, with Bader's analysis of the density", "program": "our DFT code", "known_error": "In our tests on over 100 crystals, our DFT code's and VASP's mean charges of an element differed by 0.01 e in the median, and by about 0.3 e at most, in perchlorates, where our DFT code's match a calculation with all the electrons."}, "notes": ["Sites are numbered by element in the order of the structure's list, and are given only where an element's atoms differ by 0.05 e or more.", "A Bader charge is not an oxidation state: in a salt it's usually smaller, and in an alloy it also counts how the atoms share the space.", "Our own script averages the atoms' charges, and gives any maximum of the density on a bond between two like atoms of a non-metal or metalloid to those atoms.", "The remaining notes are on the crystal's structure and ground state.", "In a wide-gap oxide of Ti, V, Nb, Ta, Mo or W, the gap in r²SCAN is typically 0 to 15% below the measured edge of absorption, by our tests."], "values": {"mean_charges_e": {"Ca": 1.6, "Nb": 2.83, "O": -1.34}, "charges_of_unlike_sites_e": {"O1": -1.37, "O2": -1.33, "O3": -1.33, "O4": -1.34, "O5": -1.37, "O6": -1.32, "O7": -1.31, "O8": -1.32, "O9": -1.35}, "mean_basin_volumes_Å3": {"Ca": 11.6, "Nb": 9.0, "O": 14.1}}, "structure": {"cell": {"a": 9.82, "b": 5.522, "c": 17.049, "beta": 123.98}, "sites": [["Ca", "2a", 0, 0, 0], ["Ca", "2d", 0.5, 0, 0.5], ["Ca", "4e", 0.0449, 0.0204, 0.3917], ["Ca", "4e", 0.2865, 0.5022, 0.7705], ["Ca", "4e", 0.3777, 0.0164, 0.0738], ["Nb", "4e", 0.1767, 0.5103, 0.3371], ["Nb", "4e", 0.33, 0.5082, 0.1621], ["O", "4e", 0.0474, 0.7005, 0.7502], ["O", "4e", 0.1244, 0.6159, 0.4246], ["O", "4e", 0.1714, 0.1699, 0.5515], ["O", "4e", 0.1995, 0.7018, 0.6291], ["O", "4e", 0.2232, 0.0926, 0.7341], ["O", "4e", 0.2636, 0.2095, 0.4025], ["O", "4e", 0.3798, 0.6777, 0.3989], ["O", "4e", 0.4434, 0.6183, 0.1066], ["O", "4e", 0.4791, 0.2134, 0.2175]], "relaxed_in": "r²SCAN", "starting_structure": "a calculated one from the Materials Project"}, "ground_state": {"method": "r²SCAN", "program": "our DFT code", "energy_above_hull_meV_per_atom": 0, "magnetic_order": "none"}, "run_times": {"this_property": ["Our DFT code, r²SCAN single point with Bader charges (60 atoms, 60 k-points): 68 s on 16 vCPUs (AMD EPYC)."]}}